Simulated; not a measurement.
{"material": "amorphous Zr₀.₉Ba₀.₁O₁.₉ on 4H-SiC", "family": "amorphous insulators on GaN and silicon carbide", "design": {"channel": "4H-SiC", "host": "Zr", "guest": "Ba", "share": 0.1, "nitrogen": 0}, "what": "one cell of amorphous Zr₀.₉Ba₀.₁O₁.₉", "formula": "Ba3Zr31O65", "method": "Quenched from the melt with the learned potential PET-MAD, which also gave the vibrations, and relaxed with its cell in r²SCAN (our DFT code). The gap with vibrations is from one snapshot, so its difference from the gap at rest is noisy. A gap is at Γ. It passes over one filled level for every 20 anions, and up to as many empty ones that are spread over fewer than ten atoms. The optical permittivity is from r²SCAN in VASP.", "check_against_measurements": {"summary": "Barriers for holes were compared with 18 photoemission values from three groups, mostly of simple oxides on GaN. A change of insulator within one group's values was 0.63 eV off, against 1.03 eV for predicting no change, but among the metal oxides alone it was hardly better than predicting no change. Barriers for electrons failed the same check (1.6 eV off, no better than no change), and oxynitrides, the interface's own dipole and the other properties are unchecked.", "properties": {"barrier for holes": {"bar": "missed, with an error in a change of 0.63 eV, where 0.5 was allowed and predicting no change gives 1.03", "least_change_taken_as_resolved": "0.65 eV"}}, "failed": {"barrier for electrons": "an error in a change of 1.63 eV, against a bar of 0.50 and 1.60 for predicting no change"}}, "known_limit": "Against 12 measured cases on GaN and SiC, ten of this method's conduction edges were within about 0.8 eV, as often high as low. MgO's was about 3 eV too low, and that of an oxide of Al and Ti 1.5 eV too high. So a change in the barrier for electrons between insulators was no better than predicting none.", "caveats": ["By our own rule, a cell is partly crystallised if its cations' strongest Bragg peak is over half a perfect crystal's. Glassy ones have 0.15 to 0.4 of it, and some lie between.", "The hybrid's gaps of these glasses can miss those of real films by about 2 eV either way. Silica's is 9.9 eV against a measured 8.9 (Afanas'ev and Stesmans, 2000), and MgO's barriers on GaN are 2.3 eV for holes and 0.1 for electrons, against a measured 1.2 and 2.8 (Supardan and colleagues, 2019)."], "quench_ps": 13.8, "partly_crystallised": true, "density_g_cm3": 5.137, "optical_permittivity_zz": 4.299, "gap_ev": {"r2scan": 4.124, "hse06": 5.195, "dielectric_dependent_pbe0": 5.797, "dielectric_dependent_pbe0_with_vibrations": 5.535}, "cations": {"Ba": {"anions_around": 5.667, "median_bond_angstrom": 2.761}, "Zr": {"anions_around": 6.355, "median_bond_angstrom": 2.123}}, "largest_force_left_ev_angstrom": 0.028, "structure_from_learned_potential": {"lattice_angstrom": [[11.165, 0.0, 0.0], [0.0, 11.165, 0.0], [0.0, 0.0, 11.165]], "sites_fractional": [["O", 0.5779, 0.411, 0.4437], ["Zr", 0.5526, 0.1102, 0.7131], ["O", 0.8909, 0.2844, 0.6643], ["O", 0.4568, 0.6085, 0.1533], ["Zr", 0.0799, 0.0888, 0.8819], ["Zr", 0.6034, 0.6648, 0.0487], ["O", 0.4555, 0.2704, 0.7708], ["Zr", 0.9967, 0.3861, 0.3497], ["O", 0.6881, 0.5452, 0.162], ["O", 0.0325, 0.284, 0.9212], ["Zr", 0.161, 0.1674, 0.4247], ["O", 0.2977, 0.8106, 0.7961], ["O", 0.085, 0.9284, 0.958], ["O", 0.7527, 0.6855, 0.9429], ["O", 0.5172, 0.0632, 0.8964], ["Zr", 0.0406, 0.6198, 0.1636], ["Zr", 0.5706, 0.5665, 0.568], ["Zr", 0.8519, 0.6923, 0.3895], ["O", 0.9498, 0.5027, 0.0398], ["Zr", 0.3135, 0.5267, 0.0801], ["O", 0.7955, 0.2311, 0.0224], ["O", 0.896, 0.1062, 0.8492], ["O", 0.8404, 0.3367, 0.4322], ["Ba", 0.8855, 0.0336, 0.6086], ["O", 0.7537, 0.8205, 0.3168], ["O", 0.2059, 0.6767, 0.1039], ["O", 0.6862, 0.2257, 0.803], ["O", 0.3901, 0.126, 0.0807], ["O", 0.5837, 0.1637, 0.5438], ["Zr", 0.8461, 0.4471, 0.5918], ["O", 0.1495, 0.7837, 0.5925], ["O", 0.2717, 0.3579, 0.0013], ["Zr", 0.1793, 0.7719, 0.9455], ["O", 0.6082, 0.8255, 0.1328], ["O", 0.4563, 0.5, 0.7054], ["O", 0.312, 0.8958, 0.0238], ["O", 0.6237, 0.0664, 0.1142], ["O", 0.1027, 0.0046, 0.7196], ["O", 0.529, 0.7906, 0.912], ["Zr", 0.1034, 0.3053, 0.092], ["Zr", 0.0049, 0.6897, 0.6466], ["Zr", 0.262, 0.0095, 0.1681], ["Ba", 0.2457, 0.3641, 0.6745], ["O", 0.9926, 0.7273, 0.0269], ["O", 0.243, 0.7286, 0.3626], ["O", 0.9402, 0.8014, 0.5053], ["Zr", 0.5838, 0.4013, 0.8254], ["O", 0.4083, 0.6999, 0.5946], ["Zr", 0.1109, 0.848, 0.408], ["Zr", 0.6804, 0.2355, 0.4029], ["O", 0.9994, 0.7528, 0.2847], ["O", 0.2913, 0.9276, 0.4787], ["O", 0.6821, 0.444, 0.6732], ["O", 0.9288, 0.5145, 0.7434], ["O", 0.3061, 0.6075, 0.9153], ["O", 0.5334, 0.5513, 0.9184], ["O", 0.4329, 0.9375, 0.2165], ["Zr", 0.421, 0.0735, 0.4601], ["Zr", 0.7051, 0.8159, 0.808], ["O", 0.1116, 0.2538, 0.2744], ["O", 0.2356, 0.1681, 0.822], ["O", 0.6659, 0.3256, 0.2325], ["Ba", 0.918, 0.928, 0.1355], ["O", 0.7519, 0.926, 0.9531], ["O", 0.1242, 0.9423, 0.2492], ["O", 0.9341, 0.3227, 0.1838], ["O", 0.5266, 0.9133, 0.4307], ["Zr", 0.5163, 0.2312, 0.1604], ["Zr", 0.3686, 0.2167, 0.9249], ["O", 0.3015, 0.1906, 0.5369], ["O", 0.5316, 0.145, 0.3241], ["O", 0.065, 0.0241, 0.4665], ["O", 0.6807, 0.9809, 0.7295], ["O", 0.092, 0.3256, 0.4923], ["Zr", 0.7954, 0.3974, 0.1008], ["O", 0.1525, 0.4685, 0.1814], ["Zr", 0.5517, 0.4909, 0.2808], ["O", 0.7458, 0.5953, 0.5052], ["Zr", 0.7086, 0.0953, 0.9414], ["O", 0.9155, 0.5415, 0.2841], ["O", 0.0776, 0.6772, 0.8177], ["O", 0.425, 0.3845, 0.2103], ["O", 0.6072, 0.694, 0.7087], ["O", 0.1518, 0.1323, 0.0625], ["Zr", 0.4894, 0.9334, 0.0356], ["Zr", 0.8694, 0.2941, 0.8388], ["Zr", 0.249, 0.9225, 0.665], ["Zr", 0.3977, 0.7701, 0.432], ["O", 0.5193, 0.6335, 0.3949], ["Zr", 0.6256, 0.9514, 0.2834], ["O", 0.7656, 0.4346, 0.9153], ["O", 0.3003, 0.1096, 0.3199], ["O", 0.8656, 0.7614, 0.7441], ["O", 0.5353, 0.3043, 0.9925], ["O", 0.75, 0.0773, 0.3567], ["Zr", 0.9098, 0.614, 0.8989], ["O", 0.4157, 0.0125, 0.6523], ["Zr", 0.4323, 0.6715, 0.7913], ["O", 0.9801, 0.5589, 0.5155]]}, "structure_after_r2scan": {"lattice_angstrom": [[11.19, 0.078, 0.091], [0.078, 10.942, -0.127], [0.091, -0.127, 11.302]], "sites_fractional": [["O", 0.5783, 0.4105, 0.4405], ["Zr", 0.5535, 0.1088, 0.7106], ["O", 0.8901, 0.2769, 0.6629], ["O", 0.4585, 0.6118, 0.1522], ["Zr", 0.0795, 0.0871, 0.8807], ["Zr", 0.6052, 0.664, 0.0472], ["O", 0.4555, 0.2714, 0.7718], ["Zr", 0.9989, 0.3888, 0.3487], ["O", 0.6878, 0.5475, 0.1609], ["O", 0.0349, 0.283, 0.9174], ["Zr", 0.1592, 0.1675, 0.4251], ["O", 0.2966, 0.8121, 0.7975], ["O", 0.081, 0.926, 0.9544], ["O", 0.7552, 0.6833, 0.9418], ["O", 0.5152, 0.0653, 0.8945], ["Zr", 0.0371, 0.6218, 0.1638], ["Zr", 0.5718, 0.566, 0.568], ["Zr", 0.8498, 0.6928, 0.3929], ["O", 0.9555, 0.4965, 0.0393], ["Zr", 0.3138, 0.5287, 0.0853], ["O", 0.7963, 0.231, 0.0194], ["O", 0.8962, 0.1047, 0.8468], ["O", 0.8411, 0.3347, 0.4305], ["Ba", 0.8841, 0.0318, 0.6109], ["O", 0.7487, 0.8171, 0.319], ["O", 0.2022, 0.6781, 0.1056], ["O", 0.6872, 0.2273, 0.8018], ["O", 0.3873, 0.1297, 0.0817], ["O", 0.59, 0.1603, 0.5429], ["Zr", 0.8488, 0.4414, 0.5913], ["O", 0.1511, 0.7824, 0.5931], ["O", 0.2687, 0.36, 0.0036], ["Zr", 0.1798, 0.7693, 0.9458], ["O", 0.6121, 0.8288, 0.1285], ["O", 0.4574, 0.5002, 0.7052], ["O", 0.3097, 0.8962, 0.025], ["O", 0.6212, 0.0694, 0.1094], ["O", 0.1011, 0.0071, 0.7161], ["O", 0.5306, 0.7921, 0.9132], ["Zr", 0.0994, 0.3075, 0.0914], ["Zr", 0.0086, 0.6869, 0.6464], ["Zr", 0.2606, 0.0128, 0.1699], ["Ba", 0.2387, 0.3638, 0.6815], ["O", 0.9914, 0.7261, 0.0269], ["O", 0.2434, 0.725, 0.3653], ["O", 0.9413, 0.8012, 0.5093], ["Zr", 0.5856, 0.4008, 0.8227], ["O", 0.4099, 0.7032, 0.5978], ["Zr", 0.1093, 0.8482, 0.4098], ["Zr", 0.6813, 0.2357, 0.3992], ["O", 0.9968, 0.7562, 0.2876], ["O", 0.2875, 0.9317, 0.4817], ["O", 0.6838, 0.4424, 0.6717], ["O", 0.9332, 0.505, 0.7426], ["O", 0.3108, 0.6092, 0.9206], ["O", 0.5368, 0.5531, 0.9154], ["O", 0.4327, 0.9398, 0.211], ["Zr", 0.4212, 0.0777, 0.4609], ["Zr", 0.7079, 0.812, 0.8107], ["O", 0.1111, 0.2519, 0.275], ["O", 0.2422, 0.1578, 0.8249], ["O", 0.6651, 0.3268, 0.2303], ["Ba", 0.9181, 0.9375, 0.1406], ["O", 0.7552, 0.926, 0.9529], ["O", 0.1259, 0.9427, 0.2519], ["O", 0.9335, 0.3194, 0.1851], ["O", 0.5211, 0.9137, 0.4243], ["Zr", 0.5167, 0.2316, 0.1592], ["Zr", 0.3712, 0.2163, 0.9255], ["O", 0.2965, 0.1931, 0.5393], ["O", 0.5308, 0.1486, 0.3242], ["O", 0.0589, 0.0262, 0.4657], ["O", 0.682, 0.9798, 0.7353], ["O", 0.0876, 0.3281, 0.4926], ["Zr", 0.798, 0.398, 0.1015], ["O", 0.1483, 0.4693, 0.1894], ["Zr", 0.5523, 0.4938, 0.2796], ["O", 0.7463, 0.5944, 0.5073], ["Zr", 0.708, 0.0958, 0.9373], ["O", 0.9091, 0.5426, 0.2813], ["O", 0.0809, 0.6705, 0.8162], ["O", 0.4227, 0.3889, 0.2131], ["O", 0.6075, 0.6945, 0.7099], ["O", 0.1461, 0.1305, 0.0634], ["Zr", 0.4874, 0.9364, 0.0345], ["Zr", 0.8717, 0.2943, 0.8365], ["Zr", 0.251, 0.9239, 0.6668], ["Zr", 0.3947, 0.7696, 0.4368], ["O", 0.5204, 0.6352, 0.3976], ["Zr", 0.6224, 0.9504, 0.2785], ["O", 0.7693, 0.4372, 0.9173], ["O", 0.3028, 0.1107, 0.3227], ["O", 0.8687, 0.7565, 0.7461], ["O", 0.534, 0.3058, 0.9935], ["O", 0.7513, 0.0763, 0.3401], ["Zr", 0.9143, 0.6096, 0.8988], ["O", 0.4178, 0.0132, 0.649], ["Zr", 0.4338, 0.6731, 0.7928], ["O", 0.9794, 0.5556, 0.5129]]}, "run_times": ["r²SCAN and HSE06 on the channel's crystal in our DFT code (8 atoms): 8 s on 16 vCPUs (Intel Xeon).", "melt, quench and vibrations of the glass with PET-MAD, 6 runs (99 atoms): 1,685 to 2,262 s each on 4 vCPUs (AMD EPYC, Intel Xeon).", "r²SCAN relaxation of the glass in our DFT code, 6 runs (99 atoms): 126 to 374 s each on 16 vCPUs (AMD EPYC).", "levels of the glass in our DFT code, once with HSE06 and twice with dielectric-dependent PBE0, 6 runs (99 atoms): 277 to 723 s each on 16 vCPUs (AMD EPYC, Intel Xeon).", "melt and quench of the insulator on the channel with PET-MAD, 10 runs (270 atoms): 706 to 1,478 s each on 16 vCPUs (AMD EPYC, Intel Xeon).", "r²SCAN relaxation of the stack in our DFT code, 10 runs (366 atoms): 231 to 493 s each on 16 vCPUs (AMD EPYC, Intel Xeon)."]}